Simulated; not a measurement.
{"formula": "Rb3Au7", "space_group": "Cmmm", "property": "surface energy and work function", "of": {"face": "(0 1 0)", "terminations": ["2 Au, with Rb at 1.17 Å beneath it as cut", "Rb, with 2 Au at 0.74 Å beneath it as cut"]}, "method": {"name": "r²SCAN on a slab", "program": "dft", "known_error": "In our r²SCAN tests, work functions were 0.2 eV too low on average and up to 0.7 (37 faces of 16 crystals), and five elements' mean surface energies within 21% of measurement; compounds' are untested."}, "notes": ["The surface stress is rough: in our test on one face of a metal, it went from 0.8 to 1.9 N/m with the mesh and the thickness.", "The cut breaks 24.4 Rb–Au (3.64 to 4.08 Å), 9.8 Au–Au (2.77 Å) and 4.9 Rb–Rb (3.65 Å) bonds per nm², for the two new faces together.", "The slab's two sides differ, so its energy and stress are their means, and any pair of numbers is in the order of the terminations.", "The slab is bare and stoichiometric. A learned potential (PET-OMat) chose its cut and starting positions, from which r²SCAN relaxed it, with its middle held. A reconstruction may have been missed, and no other thickness was tried.", "The values leave out spin–orbit coupling."], "values": {"mean_surface_energy_J_per_m2": 0.51, "work_function_eV": [3.96, 2.76], "mean_tensile_surface_stress_averaged_over_directions_N_per_m": 0.7, "outer_atoms_move_out_from_slab_middle_A": [{"Au": -0.12}, {"Rb": 0.19}]}, "structure": {"cell": {"a": 5.613, "b": 13.428, "c": 7.308}, "sites": [["Rb", "2a", 0, 0, 0], ["Rb", "4j", 0, 0.1631, 0.5], ["Au", "2c", 0.5, 0, 0.5], ["Au", "4e", 0.25, 0.25, 0], ["Au", "8n", 0, 0.3919, 0.1966]], "relaxed_in": "r²SCAN", "starting_structure": "a measured one from the Crystallography Open Database", "slab": {"atoms": 20, "thickness_A": 13.4, "surface_cell": {"a": 5.61, "b": 7.31, "gamma": 90.0}}}, "ground_state": {"method": "r²SCAN", "program": "dft", "energy_above_hull_meV_per_atom": 0, "magnetic_order": "none"}, "notes_on_the_results": {"notes": ["Another cut of this face gives 0.48 J/m²."]}, "run_times": {"this_property": ["The learned potential PET-OMat, first guess at the structure, which DFT may not use (10 atoms): 7 s on 4 vCPUs (Intel Xeon).", "The learned potential PET-OMat, screening and relaxations of candidate slabs, 3 runs (at most 112 atoms): from 73 s (1 face) to 6.6 min (12 faces) on 16 vCPUs (AMD EPYC), summing to 9.4 min.", "r²SCAN relaxation in a fixed cell, 5 runs (cell with vacuum): from 30 s (20 atoms, 35 k-points, 4 steps) to 2.3 min (60 atoms, 15 k-points, 4 steps) on 16 vCPUs, summing to 5.9 min.", "r²SCAN single point, 10 runs: from 22 s (10 atoms, 800 k-points) to 1.8 min (60 atoms, 32 k-points, cell with vacuum) on 16 vCPUs (AMD EPYC), summing to 10 min.", "Together these used 6.8 vCPU-hours.", "These runs were for 5 cuts of its faces together."]}}